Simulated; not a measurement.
{"formula": "SmAuSb2", "space_group": "P4/nmm", "property": "Mössbauer parameters", "of": {"nucleus": "121Sb"}, "method": {"name": "r²SCAN+rVV10", "program": "our DFT code", "known_error": "In our tests its isomer shifts missed 16 measured ones by 0.5 mm/s on average, and its quadrupole couplings missed 83 measured ones of various elements, three of them Sb's, by 10% in the median."}, "notes": ["The parameters are for atoms at rest. Velocities are for the γ ray of 37.13 keV. The coupling is eQVzz, for the ground level's tabulated quadrupole moment Q of −543 mb (Stone, IAEA, INDC(NDS)-0833, 2021). A site's number counts its element's sites in the structure's order.", "The isomer shift is against InSb, from the density at the nucleus by a straight line that is fitted to the measured shifts of 16 sites. In our tests that line put InSb itself at +0.47 mm/s, and not at zero. How well it ranks similar crystals hasn't been tested. Any hyperfine field from the 4f moments of Sm is left out.", "Spin–orbit coupling is left out, which can move the gradients at and beside Au and Sb. In our tests it moved some heavy elements' by next to nothing, and Bi's in Bi₂Se₃ by over half.", "The remaining notes are on the crystal's structure and ground state.", "Sm is calculated as trivalent, with its 4f electrons held in the core, so their moment and levels are left out. Its PAW file is pslibrary's, regenerated with an added f projector that was set by agreement with VASP.", "The ground state's values with spin–orbit coupling are our DFT code's without it, plus the changes that VASP finds in r²SCAN, since our DFT code can't add it with our PAW files that hold 4f electrons in the core."], "structure": {"origin_choice": 2, "cell": {"a": 4.365, "c": 10.275}, "sites": [["Sm", "2c", 0.25, 0.25, 0.2568], ["Au", "2a", 0.75, 0.25, 0], ["Sb", "2b", 0.75, 0.25, 0.5], ["Sb", "2c", 0.25, 0.25, 0.8219]], "relaxed_in": "r²SCAN+rVV10", "starting_structure": "a calculated one from the Materials Project"}, "values": {"sites": {"Sb1": {"isomer_shift_mm_per_s": -1.25, "quadrupole_coupling_mm_per_s": 15.48, "Vzz_1e21_V_per_m2": -35.3, "asymmetry": 0, "Vzz_axis": "along c"}, "Sb2": {"isomer_shift_mm_per_s": 0.41, "quadrupole_coupling_mm_per_s": -6.39, "Vzz_1e21_V_per_m2": 14.6, "asymmetry": 0, "Vzz_axis": "along c"}}, "mean_isomer_shift_mm_per_s": -0.42}, "ground_state": {"method": "r²SCAN+rVV10", "program": "our DFT code", "energy_above_hull_meV_per_atom": 41, "magnetic_order_without_4f_moments": "none"}, "notes_on_the_results": {"notes": ["By Löwdin's projections, Sb1's valence shell holds 1.68 s and 3.39 p electrons, of which the p orbital along the axis of Vzz holds 1.37 electrons, and the two across it 1.01 each on average; Sb2's valence shell holds 1.61 s and 3.74 p electrons, of which the p orbital along the axis of Vzz holds 1.20 electrons, and the two across it 1.27 each on average. These counts move charge from anions to cations, so they compare only between sites with like neighbours, and to about 0.03 electron. In our tests such counts followed large changes of a gradient, but not always those of about 10%. In a few test crystals an s electron was worth about −19 mm/s of shift, and a p electron +1.", "The remaining notes are on the crystal's structure and ground state.", "Only estimates put some other structures of this formula higher, so one may still be lower. They rest on stored DFT results in VASP's r²SCAN, shifted by a fit to the scale of our DFT code's r²SCAN+rVV10. Only the shift depends on structures that a learned potential relaxed."]}, "run_times": {"this_property": ["Our DFT code, r²SCAN+rVV10 single point with electric field gradients, 2 runs (8 atoms): 12 s (968 k-points) and 18 s (2,028 k-points) on 16 vCPUs (AMD EPYC).", "Our DFT code, r²SCAN+rVV10 single point (8 atoms, 432 k-points): 29 s on 4 vCPUs (AMD EPYC).", "Together these used 9.9 vCPU-minutes."]}}